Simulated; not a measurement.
{"formula": "SnBiSb", "space_group": "P3m1", "property": "Mössbauer parameters", "of": {"nucleus": "119Sn"}, "method": {"name": "r²SCAN+rVV10", "program": "dft", "known_error": "In our tests its isomer shifts missed 27 measured ones by 0.12 mm/s on average, and its splittings were typically a quarter off, and too large for tin(II)."}, "notes": ["The parameters are for atoms at rest. Velocities are for the γ ray of 23.87 keV. The splitting has the sign of eQVzz, for the excited level's tabulated quadrupole moment Q of −132 mb (Stone, IAEA, INDC(NDS)-0833, 2021).", "The isomer shift is against CaSnO₃ or SnO₂, from the density at the nucleus by a straight line that is fitted to the measured shifts of 27 sites. How well it ranks similar crystals hasn't been tested.", "Spin–orbit coupling is left out, which can move the gradients at and beside Sn, Bi and Sb. In our tests it moved some heavy elements' by next to nothing, and Bi's in Bi₂Se₃ by over half."], "structure": {"cell": {"a": 4.386, "c": 5.442}, "sites": [["Sn", "1a", 0, 0, 0], ["Bi", "1b", "1/3", "2/3", 0.3418], ["Sb", "1c", "2/3", "1/3", 0.6934]], "relaxed_in": "r²SCAN+rVV10", "starting_structure": "a calculated one from the Alexandria database"}, "values": {"sites": {"Sn": {"isomer_shift_mm_per_s": 2.47, "quadrupole_splitting_mm_per_s": 0.01, "Vzz_1e21_V_per_m2": -0.085, "asymmetry": 0, "Vzz_axis": "along c"}}}, "ground_state": {"method": "r²SCAN+rVV10", "program": "dft", "energy_above_hull_meV_per_atom": 64, "magnetic_order": "none"}, "notes_on_the_results": {"notes": ["By Löwdin's projections, Sn's valence shell holds 1.60 s and 2.46 p electrons, of which the p orbital along the axis of Vzz holds 0.83 electrons, and the two across it 0.82 each on average. These counts move charge from anions to cations, so they compare only between sites with like neighbours, and to about 0.03 electron. In our tests an imbalance of under 0.2 electron followed the gradient poorly. In a few test crystals an s electron was worth about +3.6 mm/s of shift, and a p electron −0.4."]}, "run_times": {"this_property": ["r²SCAN+rVV10 single point with electric field gradients, 2 runs (3 atoms): 11 s (4,500 k-points) and 28 s (12,348 k-points) on 16 vCPUs (AMD EPYC).", "r²SCAN+rVV10 single point (3 atoms, 2,250 k-points): 24 s on 4 vCPUs (AMD EPYC).", "Together these used 12 vCPU-minutes."]}}